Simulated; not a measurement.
{"formula": "AlAsTe", "space_group": "P2_13", "property": "spin–orbit splittings at the band edges", "method": {"name": "r²SCAN with spin–orbit coupling", "program": "dft", "known_error": "In our tests on 11 semiconductors with no atom heavier than tellurium, r²SCAN's split-off energies were typically 5% under the measured ones (in Carrier and Wei, arXiv:cond-mat/0403409), while its gaps are usually too narrow, and its spin splittings have had only one test against measurement (Sakano et al., arXiv:1205.3005)."}, "notes": ["The bands, and so the gap, were made self-consistent with spin–orbit coupling, with no atom moved.", "Coordinates of k are in the reciprocal axes of the conventional cell."], "caution": "The crystal's structure or ground state is in some doubt; see the notes after the results.", "structure": {"cell": {"a": 6.513}, "sites": [["Al", "4a", 0.2771, 0.2771, 0.2771], ["As", "4a", 0.8648, 0.8648, 0.8648], ["Te", "4a", 0.635, 0.635, 0.635]], "relaxed_in": "r²SCAN", "starting_structure": "a calculated one from the Alexandria database"}, "values": {"r²SCAN_gap_without_the_coupling_eV": 0.68, "r²SCAN_gap_with_the_coupling_eV": 0.65, "valence_top_at": "near k = (0.42, 0, 0)", "conduction_bottom_at": "near k = (0.49, 0.49, 0.49)", "valence_spin_splitting_meV": 18, "conduction_spin_splitting_meV": 4}, "ground_state": {"method": "r²SCAN", "program": "dft", "energy_above_hull_meV_per_atom": 92, "magnetic_order": "none"}, "notes_on_the_results": {"notes": ["Without the coupling, neither edge is a threefold level that lies clear of the other bands, so no split-off energy is given.", "Spins at the valence edge: the band's two branches lie 18 meV apart. The edge lies 0.080 Å⁻¹ from X, where time reversal makes them meet, and 19 meV higher than the band there. That is more than the splitting, so the edge has been moved by something else, and no linear coefficient describes it.", "Spins at the conduction edge: the next level's spin isn't opposed to the edge's. The edge and the nearest level with an opposed spin lie 4.4 meV apart. The edge lies 0.017 Å⁻¹ from R, where time reversal makes them meet, and 2.7 meV lower than the band there. At R the level is fourfold, or nearly, so no one linear coefficient describes it.", "The remaining notes are on the crystal's structure and ground state.", "Without spin–orbit coupling, a narrow gap in r²SCAN of a compound of Sb, Te, Hg or Tl can be too wide as well as too narrow."]}, "run_times": {"this_property": ["r²SCAN+SOC single point with band energies (12 atoms, 54 k-points, with a search for the band edges over many further k-points): 28 s on 16 vCPUs (AMD EPYC)."]}}